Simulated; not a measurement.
{"material": "4 layers of WSe₂, stacked as AbA BcB CaC AcA", "series": ["4 layers of WSe₂: the stacking changes"], "method": "Plane-wave PAW DFT in VASP, with static nuclei and a dipole correction, for a free-standing stack. It's relaxed in r²SCAN+rVV10 at 380 eV and 12×12 k-points, and again in each of rev-vdW-DF2, optB86b-vdW and LDA, on that method's own lattice. The lattice is the lone layer's. HSE06-D3(BJ) gives single points on the r²SCAN+rVV10 structures, at 350 eV and 6×6 k-points. Levels are generalised Kohn–Sham ones, on the mesh and the lines of symmetry, or for HSE06 on its mesh and at the main method's edges and valleys. Spin–orbit coupling is left out unless it's named, and starts with spin were tried in r²SCAN+rVV10. Each layer's type of structure is assumed, and it may never have been made in that form. The stacking is chosen, and keeps its threefold symmetry. It needn't be the lowest. The FFT grids are set by hand, so that compared runs share them, and VASP warns wherever one is under its accurate size.", "definitions": "A stacking's letters are its planes' sites from the bottom, with capitals for the anions and a space between layers. Two layers are parallel if the sites run the same way from the first plane of each to its second. The binding energy is against the layers alone on the same lattice, per area of one interface, and a spacing is between the facing planes of atoms. The potential's step is the electrostatic potential in the vacuum above less that below, and so is positive where the dipole points up. An electron's vacuum level is that much higher below than above. The polarisation is the dipole per area, which is ε₀ times the step. The moved electrons are those that cross the middle of a gap as the layers are put together.", "known_errors": ["Against measurements, r²SCAN+rVV10's mean absolute error, as a share of their mean, is 16% for the steps of BN's and four dichalcogenides' parallel stacks of 2 to 6 layers (chiefly Wang et al., arXiv:2108.07659, and Cao et al., arXiv:2407.20303; 14 values, mostly too low; 18% in changes between like cases, with 13 of 16 the right way; mark met); 0.3% for hexagonal layers' lattice constants, against their bulk crystals' (11 values, mostly too high; 2.2% in changes between like cases, with 53 of 53 the right way; mark met); 1.6% for the distances between layers' middles, against their bulk crystals' (13 values, mostly too high; 3.4% in changes between like cases, with 67 of 67 the right way; mark met). The marks are our own, and were set beforehand.", "r²SCAN+rVV10's steps are 10% off measured ones in bilayers and 20% in thicker stacks, for BN and dichalcogenides. It puts MoS₂'s above those of WS₂, MoSe₂ and WSe₂, where the one study of all four puts it lowest.", "The LDA has no long-range dispersion. Its binding energies in an early sample of bilayers differ from r²SCAN+rVV10's by 34% (144 cases, mostly below, and 50% at worst).", "Band edges and gaps weren't checked against measurements. These methods' gaps, HSE06's included, are usually under a free layer's quasiparticle gap."], "layers": [{"layer": "WSe₂", "structure": "trigonal prismatic (H)", "r²SCAN+rVV10": {"own_lattice_constant_A": 3.303, "strain_percent": 0.0, "size_of_its_own_step_V": 0.0}}], "each_layer_against_the_one_below": ["parallel", "parallel", "antiparallel"], "lattice_constant_A": {"r²SCAN+rVV10": 3.303, "rev-vdW-DF2": 3.299, "optB86b-vdW": 3.297, "LDA": 3.252}, "binding_energy_meV_per_A2": {"r²SCAN+rVV10": 22.04, "LDA": 12.8}, "spacings_from_the_bottom_A": {"r²SCAN+rVV10": [3.278, 3.272, 3.262], "rev-vdW-DF2": [3.183, 3.183, 3.175], "optB86b-vdW": [3.198, 3.198, 3.189], "LDA": [3.081, 3.088, 3.064]}, "potential's_step_mV": {"r²SCAN+rVV10": -96.8, "rev-vdW-DF2": -107.0, "optB86b-vdW": -101.3, "LDA": -131.7, "HSE06-D3(BJ)": -91.2}, "methods_agree_on_its_sign": "yes", "polarisation_pC_per_m": {"r²SCAN+rVV10": -0.857, "rev-vdW-DF2": -0.947, "optB86b-vdW": -0.897, "LDA": -1.166, "HSE06-D3(BJ)": -0.808}, "rise_of_the_mean_potential_at_the_atoms_from_each_layer_to_the_next_mV": {"r²SCAN+rVV10": [-40.3, -48.1, -7.9], "rev-vdW-DF2": [-42.8, -52.8, -10.8], "rev-vdW-DF2 with spin–orbit coupling": [-42.5, -52.5, -10.7], "optB86b-vdW": [-41.0, -50.0, -9.8], "LDA": [-52.0, -64.1, -14.5], "HSE06": [-37.3, -45.3, -8.1]}, "electrons_moved_up_across_each_gap_1e12_per_cm2": {"r²SCAN+rVV10": [1.34, 1.44, 0.08]}, "gap_eV": {"r²SCAN+rVV10": 1.277, "rev-vdW-DF2": 1.082, "rev-vdW-DF2 with spin–orbit coupling": 0.937, "optB86b-vdW": 1.11, "LDA": 0.999, "HSE06": 1.673}, "valence_and_conduction_edges_against_the_vacuum_above_eV": {"r²SCAN+rVV10": [-5.108, -3.832], "rev-vdW-DF2": [-5.128, -4.046], "rev-vdW-DF2 with spin–orbit coupling": [-5.074, -4.137], "optB86b-vdW": [-5.092, -3.982], "LDA": [-5.112, -4.113], "HSE06": [-5.283, -3.61]}, "their_places": {"r²SCAN+rVV10": ["Γ, with 5%, 32%, 48% and 15% on the layers from the bottom", "0.53 of the way from Γ to K, with 24%, 38%, 27% and 11% on the layers from the bottom"], "rev-vdW-DF2 with spin–orbit coupling": ["Γ, with 5%, 31%, 50% and 15% on the layers from the bottom", "0.56 of the way from Γ to K, with 31%, 41%, 23% and 4% on the layers from the bottom"], "HSE06": ["Γ, with 6%, 32%, 48% and 14% on the layers from the bottom", "0.53 of the way from Γ to K, with 22%, 37%, 29% and 12% on the layers from the bottom"]}, "r²SCAN+rVV10_structure": {"cell_A": [[2.8606, -1.6516, 0.0], [2.8606, 1.6516, 0.0], [0.0, 0.0, 37.0]], "fractional_positions": {"Se": "0.0000 0.0000 0.1870; 0.0000 0.0000 0.2772; 0.3333 0.3333 0.3657; 0.3333 0.3333 0.4559; 0.6667 0.6667 0.5443; 0.6667 0.6667 0.6345; 0.0000 0.0000 0.7226; 0.0000 0.0000 0.8128", "W": "0.3333 0.3333 0.2321; 0.6667 0.6667 0.4108; 0.0000 0.0000 0.5894; 0.6667 0.6667 0.7677"}}, "run_times": ["r²SCAN+rVV10 relaxation in VASP, 3 runs (3 atoms): 64 to 145 s each on 8 vCPUs (AMD EPYC).", "r²SCAN+rVV10 relaxation in VASP (12 atoms): 430 s on 16 vCPUs (Intel Xeon).", "r²SCAN+rVV10 single point and bands in VASP (12 atoms): 240 s on 32 vCPUs (AMD EPYC).", "rev-vdW-DF2 relaxation in VASP, 3 runs (3 to 12 atoms): 63 to 288 s each on 8 vCPUs (AMD EPYC, Intel Xeon).", "rev-vdW-DF2 single point and bands in VASP (12 atoms): 143 s on 16 vCPUs (AMD EPYC).", "rev-vdW-DF2 single point and bands with spin–orbit coupling in VASP (12 atoms): 504 s on 32 vCPUs (AMD EPYC).", "optB86b-vdW relaxation in VASP, 3 runs (3 to 12 atoms): 81 to 244 s each on 8 vCPUs (AMD EPYC, Intel Xeon).", "optB86b-vdW single point and bands in VASP (12 atoms): 200 s on 16 vCPUs (AMD EPYC).", "LDA relaxation in VASP, 3 runs (3 to 12 atoms): 29 to 212 s each on 8 vCPUs (AMD EPYC, Intel Xeon).", "LDA single point and bands in VASP (12 atoms): 194 s on 16 vCPUs (AMD EPYC).", "r²SCAN+rVV10 single points with spin in VASP (12 atoms): 780 s on 16 vCPUs (AMD EPYC).", "r²SCAN+rVV10 single points of the layers, together and alone, in VASP (12 atoms): 344 s on 16 vCPUs (Intel Xeon).", "HSE06-D3(BJ) single point in VASP (12 atoms): 1,049 s on 32 vCPUs (AMD EPYC)."]}